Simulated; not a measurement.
{"formula": "Dy2GeBr2", "space_group": "P-3m1", "property": "band gap", "method": {"name": "HSE06, without phonons or spin–orbit coupling", "program": "our DFT code", "known_error": "In our tests on six semiconductors with 4f electrons in the core, HSE06's gap was narrower than the measured one, mostly an edge of absorption, by 0.35 eV on average and by up to 0.6."}, "notes": ["Real 4f levels can lie within the gap, and absorb light below it.", "The remaining notes are on the crystal's structure and ground state.", "Dy is calculated as trivalent, with its 4f electrons held in the core, so their moment and levels are left out. Its PAW file is pslibrary's, regenerated with an added f projector that was set by agreement with VASP.", "Dy is really divalent in salts such as its diiodide, but is held trivalent here. So this crystal may really lie above a mixture that holds Dy²⁺."], "values": {"band_gap_eV": 0.41, "gap_type": "indirect", "valence_top_at": "Γ", "conduction_bottom_at": "M", "least_direct_gap_eV": 0.87, "least_direct_gap_at": "M"}, "structure": {"cell": {"a": 4.102, "c": 9.773}, "sites": [["Dy", "2d", "1/3", "2/3", 0.162], ["Ge", "1a", 0, 0, 0], ["Br", "2d", "1/3", "2/3", 0.6596]], "relaxed_in": "r²SCAN+rVV10", "starting_structure": "a calculated one, made by putting other elements into a structure from the Materials Project or the Crystallography Open Database and relaxing it with the learned potential PET-OMat"}, "ground_state": {"method": "r²SCAN+rVV10", "program": "our DFT code", "energy_above_hull_meV_per_atom": 0, "band_gap_eV": 0.22, "magnetic_order_without_4f_moments": "none"}, "run_times": {"this_property": ["Our DFT code, HSE06 single point with band energies, 2 runs (5 atoms, 144 k-points): 45 s (bands at 2 k-points) and 83 s (bands at 6 k-points) on 16 vCPUs (Intel Xeon)."]}}